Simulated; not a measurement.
{"formula": "Zr2Ir", "space_group": "I4/mcm", "property": "surface energy and work function", "of": {"face": "(1 0 1)", "termination": "Zr, with Ir at 0.33 Å beneath it as cut"}, "method": {"name": "r²SCAN on a slab", "program": "dft", "known_error": "In our r²SCAN tests, work functions were 0.2 eV too low on average and up to 0.7 (37 faces of 16 crystals), and five elements' mean surface energies within 21% of measurement; compounds' are untested."}, "notes": ["The surface stress is rough: in our test on one face of a metal, it went from 0.8 to 1.9 N/m with the mesh and the thickness.", "The cut breaks 31.8 Zr–Zr (3.19 to 3.67 Å), 14.1 Zr–Ir (2.80 Å) and 3.5 Ir–Ir (2.89 Å) bonds per nm², for the two new faces together.", "The slab is bare and stoichiometric. A learned potential (PET-OMat) chose its cut and starting positions, from which r²SCAN relaxed it. A reconstruction may have been missed, and no other thickness was tried.", "The values leave out spin–orbit coupling.", "The remaining notes are on the crystal's structure and ground state.", "A real form can lie above another if it is made at high pressure or temperature. DFT can also misrank two forms, as r²SCAN puts rutile above anatase, and hcp Co above bcc."], "caution": "The crystal's structure or ground state is in some doubt; see the notes after the results.", "structure": {"cell": {"a": 6.502, "c": 5.779}, "sites": [["Zr", "8h", 0.1735, 0.6735, 0], ["Ir", "4a", 0, 0, 0.25]], "relaxed_in": "r²SCAN", "starting_structure": "a calculated one from the Materials Project", "slab": {"atoms": 24, "thickness_A": 17.3, "surface_cell": {"a": 5.43, "b": 5.43, "gamma": 106.4}}}, "values": {"surface_energy_J_per_m2": 1.87, "work_function_eV": 3.75, "tensile_surface_stress_averaged_over_directions_N_per_m": 2.0, "outer_atoms_move_out_from_slab_middle_A": {"Zr": -0.08}}, "ground_state": {"method": "r²SCAN", "program": "dft", "energy_above_hull_meV_per_atom": 33, "magnetic_order": "none"}, "notes_on_the_results": {"notes": ["The remaining notes are on the crystal's structure and ground state.", "The crystal lies 33 meV per atom above another structure of this formula, one from Alexandria in space group Pnma."]}, "run_times": {"this_property": ["The learned potential PET-OMat, first guess at the structure, which DFT may not use (6 atoms): 9 s on 4 vCPUs (Intel Xeon).", "The learned potential PET-OMat, screening and relaxations of candidate slabs, 3 runs (at most 112 atoms): from 28 s (1 face) to 1.9 min (13 faces) on 16 vCPUs (AMD EPYC), summing to 2.9 min.", "r²SCAN relaxation in a fixed cell, 3 runs (cell with vacuum): from 30 s (18 atoms, 49 k-points, 7 steps) to 78 s (30 atoms, 35 k-points, 6 steps) on 16 vCPUs, summing to 2.8 min.", "r²SCAN relaxation in a fixed cell (24 atoms, 49 k-points, cell with vacuum, 6 steps): 5 s on one H100 GPU.", "r²SCAN single point, 5 runs: from 28 s (6 atoms, 1,600 k-points) to 9.3 min (24 atoms, 100 k-points, cell with vacuum) on 4 vCPUs, summing to 15 min.", "r²SCAN single point, 3 runs: from 25 s (18 atoms, 100 k-points, cell with vacuum) to 83 s (36 atoms, 60 k-points, cell with vacuum) on 16 vCPUs (AMD EPYC), summing to 2.5 min.", "Together these used 3.2 vCPU-hours and 5 s of an H100.", "These runs were for 4 cuts of its faces together."]}}